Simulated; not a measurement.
{"reaction": "Hf(GeH3)(NMe2)3 → Hf(NMe2)3 + GeH3", "what": "Loss of GeH3 from tris(dimethylamido)(germyl)hafnium as a radical, in the gas", "ligands": {"GeH3": "germyl", "NMe2": "dimethylamido"}, "about": "Each species is calculated as one uncharged molecule in vacuum, in its lowest form found, whatever its form in a real solid, liquid or vapour. Molecules are chosen to fill series, and some have never been made.", "series": ["Loss of GeH3 from M(GeH3)(NMe2)3 as a radical, in the gas", "Loss of X from Hf(NMe2)3X as a radical, in the gas"], "method": {"program": "The DFT code, in Gaussian basis sets, with all electrons and scalar relativity (X2C).", "structures": "Shapes, conformers and spins were searched with the learned potential OrbMol-v2. The lowest few of each spin were then relaxed in PBE0-D3(BJ), which also gave the harmonic vibrations. That used x2c-TZVPPall on C and H, and the energies' basis on other atoms.", "energies": "Single points on those structures, each with a search for lower electronic states, in x2c-TZVPPall (quadruple zeta from K on) with added diffuse functions, and with no counterpoise correction. Open shells are unrestricted, and so is a singlet where that lowers it. Each species has the spin that is lowest in ωB97M-V, which is the main method. ωB97M(2) is a double hybrid. Its second-order term can fail badly for a partly filled d shell, above all in the first row.", "CCSD(T)": "On restricted Hartree–Fock orbitals, in x2c-TZVPPall, plus MP2's change on going to x2c-QZVPPall with added diffuse functions. Hf to Hg instead have cc-pwCVTZ-PP and cc-pwCVQZ-PP, with core potentials. The valence is correlated, with any shells just under it, and the rest is frozen. It isn't extrapolated to a complete basis.", "thermal_terms": "An ideal gas at 1 bar, of rigid rotors with PBE0-D3(BJ)'s unscaled harmonic vibrations. The entropy of modes under about 100 cm⁻¹ is damped by Grimme's formula. Only one conformer counts, so entropies and free energies of floppy molecules are rough. All the methods share these terms, and the spin–orbit shift.", "charges_and_bond_orders": "Intrinsic charges and spin populations come from the DFT code's own form of intrinsic atomic orbitals, and bond orders are Wiberg–Mayer indices in similar orbitals.", "spin_orbit_coupling": "Its shift is that of self-consistent two-component PBE0, in a triple-zeta basis with spin–orbit core potentials on heavy atoms. A light degenerate radical has its first-order lowering instead, and a free F, Cl or Br atom has its hydride's shift plus that lowering (an atom's from the DFT code's built-in PBE atom)."}, "check_against_measurements": "This reaction counts as unchecked, as the check had too few cases like it. On 30 measured transition metals' bond enthalpies (nearly all to F, Cl or methyl, and none of them to Zr or Hf), ωB97M-V is off by a mean of 18 kJ/mol (4.8%), and passes the marks that were set beforehand.", "check_of_the_search": "Of 139 random reactions that were searched again, with 2.5 times the effort and other random starts, 0 of 263 species and 2 of 32 saddles came out over 4 kJ/mol lower. The largest fall in a barrier was 41 kJ/mol (13%). The reaction enthalpies moved by a mean of 0.1 kJ/mol (0.04%). That leaves out 1 whose repeat hadn't ended.", "products_less_reactants": {"enthalpy_at_298_K_kJ_per_mol": {"ωB97M-V": 302.2, "PBE0-D3(BJ)": 294.9, "r²SCAN-D4": 286.5, "ωB97M(2)": 307.9, "CCSD(T)": 307.8}, "agreement": "The 5 values agree on its sign. They span 21 kJ/mol, or 7% of ωB97M-V's.", "its_parts_kJ_per_mol": {"ωB97M-V electronic energy": 308.7, "spin–orbit shift": 0.2, "PBE0-D3(BJ) zero-point energy": -7.8, "heating to 298 K": 1.0}, "PBE0-D3(BJ)_entropy_at_298_K_J_per_mol_K": 166, "ωB97M-V_Gibbs_energy_at_1_bar_kJ_per_mol": {"298 K": 253, "500 K": 217, "700 K": 183}, "D3(BJ)_dispersion's_part_of_PBE0's_value_kJ_per_mol": 15.5}, "the_broken_bond_in_PBE0-D3(BJ)": {"ligand": "GeH3", "distances_Å": {"Hf–Ge": 2.76}, "bond_order": 0.76, "relaxed_force_constant_N_per_m": 103, "ligand's_intrinsic_charge_e": -0.45, "ligand's_Bader_charge_e": -0.57, "electronic_energy_to_part_the_unrelaxed_fragments_kJ_per_mol": 318, "their_relaxation_afterwards_kJ_per_mol": {"the rest": -5, "the ligand": -12}}, "ceilings_on_the_rate": {"method": "A rough ceiling, as no path was searched: the equilibrium constant, times the rate at which the two products would rejoin if every collision of hard spheres 5 Å across did so, and at most kT/h. A barrier to rejoining, a change of spin or the need to line up makes the real rate lower, perhaps by powers of ten. It's the forward rate alone, in the high-pressure limit, so a small molecule at a reactor's pressure can be far slower, and a surface far faster. The rates aren't checked against measurements, and an error of 10 kJ/mol changes one 8-fold at 300 °C. The methods share their entropies, whose error can be tenfold too, and isn't in the spread.", "200 °C": {"log10_of_the_rate_per_s": {"ωB97M-V": -14.8, "PBE0-D3(BJ)": -14.0, "r²SCAN-D4": -13.1, "ωB97M(2)": -15.5, "CCSD(T)": -15.4}, "spread_across_methods_in_powers_of_ten": 2.4, "in_ωB97M-V": {"set_by": "the products' parting", "ΔH_kJ_per_mol": 300, "log10_of_the_prefactor_of_exp(−ΔH/RT)_per_s": 18.3}}, "300 °C": {"log10_of_the_rate_per_s": {"ωB97M-V": -9.0, "PBE0-D3(BJ)": -8.4, "r²SCAN-D4": -7.6, "ωB97M(2)": -9.5, "CCSD(T)": -9.5}, "spread_across_methods_in_powers_of_ten": 2.0, "in_ωB97M-V": {"set_by": "the products' parting", "ΔH_kJ_per_mol": 299, "log10_of_the_prefactor_of_exp(−ΔH/RT)_per_s": 18.2}}, "400 °C": {"log10_of_the_rate_per_s": {"ωB97M-V": -4.9, "PBE0-D3(BJ)": -4.4, "r²SCAN-D4": -3.7, "ωB97M(2)": -5.4, "CCSD(T)": -5.4}, "spread_across_methods_in_powers_of_ten": 1.7, "in_ωB97M-V": {"set_by": "the products' parting", "ΔH_kJ_per_mol": 297, "log10_of_the_prefactor_of_exp(−ΔH/RT)_per_s": 18.1}}}, "species": [{"species": "Hf(GeH3)(NMe2)3", "name": "tris(dimethylamido)(germyl)hafnium", "formula": "C6H21GeHfN3", "spin": "singlet", "starts_relaxed": {"by the learned potential": 32, "by DFT, until clearly higher": 1}, "in_PBE0-D3(BJ)": {"bonds_to_the_centre": [{"ligand": "GeH3", "count": 1, "distances_Å": {"Hf–Ge": 2.76}, "bond_order": 0.76, "relaxed_force_constant_N_per_m": 103, "ligand's_intrinsic_charge_e": -0.45}, {"ligand": "NMe2", "count": 3, "distances_Å": {"Hf–N": 2.009}, "bond_order": 1.05, "relaxed_force_constant_N_per_m": 327, "ligand's_intrinsic_charge_e": -0.26}], "angles_degrees": {"Ge–Hf–N": [106], "N–Hf–N": [113]}, "centre's_charge_e": {"intrinsic": 1.23, "Bader": 2.26}, "dipole_moment_D": 4.17, "highest_filled_level_eV": -6.35, "orbital_gap_eV": 5.92, "zero_point_energy_kJ_per_mol": 699.9, "entropy_at_298_K_J_per_mol_K": 597, "strongest_harmonic_infrared_bands_[cm⁻¹,km/mol]": [[800, 240], [979, 312], [2050, 531], [2983, 366], [3023, 187]], "atoms_Å": "Hf 0.000 0.000 0.000; Ge 1.224 -2.224 -1.082; H 0.302 -3.146 -1.912; H 2.391 -1.928 -2.051; H 1.857 -3.193 -0.056; C 2.036 1.930 1.506; N 1.268 0.720 1.382; C 1.473 -0.191 2.487; H 3.114 1.723 1.548; H 1.774 2.481 2.419; H 1.852 2.591 0.657; H 1.157 0.246 3.444; H 0.900 -1.117 2.345; H 2.525 -0.487 2.580; C -2.241 -0.731 2.140; N -1.726 -0.645 0.800; C -2.648 -1.158 -0.190; H -1.520 -0.332 2.856; H -2.462 -1.769 2.422; H -3.172 -0.158 2.251; H -2.211 -1.110 -1.197; H -3.587 -0.588 -0.213; H -2.895 -2.212 -0.009; C 0.953 1.755 -2.100; N -0.285 1.277 -1.524; C -1.449 1.806 -2.184; H 1.038 1.487 -3.161; H 1.052 2.845 -2.016; H 1.820 1.306 -1.596; H -1.470 1.531 -3.248; H -2.361 1.426 -1.720; H -1.479 2.902 -2.130"}}, {"species": "Hf(NMe2)3", "name": "tris(dimethylamido)hafnium", "formula": "C6H18HfN3", "spin": "doublet", "⟨S²⟩_in_ωB97M-V": 0.752, "starts_relaxed": {"by the learned potential": 32, "by DFT, until clearly higher": 1}, "in_PBE0-D3(BJ)": {"bonds_to_the_centre": [{"ligand": "NMe2", "count": 3, "distances_Å": {"Hf–N": 2.024}, "bond_order": 1.01, "relaxed_force_constant_N_per_m": 302, "ligand's_intrinsic_charge_e": -0.33}], "angles_degrees": {"N–Hf–N": [120]}, "centre's_charge_e": {"intrinsic": 0.98, "Bader": 1.86}, "centre's_intrinsic_spin_population": 1.04, "dipole_moment_D": 0.32, "highest_filled_level_eV": -4.0, "orbital_gap_eV": 3.04, "zero_point_energy_kJ_per_mol": 639.5, "entropy_at_298_K_J_per_mol_K": 534, "strongest_harmonic_infrared_bands_[cm⁻¹,km/mol]": [[984, 354], [1293, 151], [2971, 678], [3010, 225], [3069, 131]], "atoms_Å": "Hf 0.000 0.000 0.000; C 2.575 1.302 -0.858; N 1.780 0.101 -0.957; C 2.414 -0.897 -1.779; H 2.723 1.781 -1.837; H 3.569 1.097 -0.437; H 2.100 2.036 -0.198; H 3.382 -1.215 -1.366; H 2.600 -0.523 -2.796; H 1.783 -1.784 -1.875; C -2.120 1.656 1.350; N -0.992 1.705 0.450; C -0.739 3.041 -0.024; H -1.969 2.306 2.224; H -3.052 1.972 0.860; H -2.275 0.643 1.735; H 0.094 3.054 -0.732; H -1.612 3.456 -0.546; H -0.493 3.728 0.798; C -0.179 -3.003 0.102; N -0.945 -1.782 0.170; C -2.350 -2.036 0.350; H 0.892 -2.793 0.006; H -0.301 -3.609 1.011; H -0.474 -3.627 -0.754; H -2.553 -2.567 1.292; H -2.920 -1.104 0.363; H -2.756 -2.652 -0.465"}}, {"species": "GeH3", "name": "germyl radical", "formula": "H3Ge", "smiles": "[GeH3]", "spin": "doublet", "⟨S²⟩_in_ωB97M-V": 0.751}], "run_times": ["search over shapes, conformers and spins, with the learned potential OrbMol-v2, 3 runs (4 to 32 atoms): 14 to 463 s each on 4 vCPUs (AMD EPYC).", "PBE0-D3(BJ) relaxations and vibrations, in the DFT code, 2 runs (28 to 32 atoms): 367 to 831 s each on 16 vCPUs (AMD EPYC).", "single points in four functionals, with PBE0's charges and bond orders, in the DFT code, 2 runs (28 to 32 atoms): 178 to 234 s each on 16 vCPUs (AMD EPYC).", "PBE0-D3(BJ) relaxations and vibrations, in the DFT code (4 atoms): 54 s on 4 vCPUs (AMD EPYC).", "single points in four functionals, with PBE0's charges and bond orders, in the DFT code (4 atoms): 15 s on 4 vCPUs (AMD EPYC).", "PBE0 single points without and with spin–orbit coupling, in the DFT code (32 atoms): 39 s on 16 vCPUs (AMD EPYC).", "CCSD(T) in a triple-zeta basis, and MP2 in a quadruple-zeta one, in the DFT code (32 atoms): 64 s on one H200.", "PBE0 single points without and with spin–orbit coupling, in the DFT code (28 atoms): 122 s on 8 vCPUs (AMD EPYC).", "CCSD(T) in a triple-zeta basis, and MP2 in a quadruple-zeta one, in the DFT code (28 atoms): 174 s on one H100.", "PBE0 single points without and with spin–orbit coupling, in the DFT code (4 atoms): 8 s on 4 vCPUs (AMD EPYC).", "CCSD(T) in a triple-zeta basis, and MP2 in a quadruple-zeta one, in the DFT code (4 atoms): 16 s on 4 vCPUs (AMD EPYC).", "PBE0-D3(BJ) single points of the two unrelaxed fragments, in the DFT code (28 atoms): 37 s on 8 vCPUs (AMD EPYC)."]}